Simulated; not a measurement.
{"formula": "Rb3KMn2Cl9", "space_group": "P-3m1", "property": "relaxed structure and formation energy", "method": {"name": "r²SCAN+U+rVV10 (U = 1.7 eV on Mn)", "program": "dft", "known_error": "On oxides and halides with a U in our tests, it missed measured formation enthalpies by 0.03 eV per atom and volumes by 2% on average. Its competing phases and elements may have used any of our builds. Put on one zero, their energies agreed within 0.13 meV per atom in nine of ten, but about one magnetic run in fifty ended in another state."}, "notes": ["A learned potential took the relaxation's first steps, and DFT finished it. No distortion of lower symmetry was looked for, except any that an order of spins or orbitals brings, so the crystal may be unstable against one.", "The hull is built from a list of measured and predicted phases of these elements, in the same method. Most of those were relaxed by a learned potential and then loosely by DFT, which in a few left the potential's cell as it was.", "The energies of the metals with a U, and of O₂, F₂ and Cl₂, each have a shift that is fitted to measured formation enthalpies.", "The states at the Fermi level are averaged over about 0.1 eV.", "A label such as Rb1 counts that element's sites, in the structure's order.", "The formation energy is relative to bcc Rb, bcc K, Mn's fitted energy and Cl₂'s fitted energy.", "Our list of phases has no other structure of this formula, so none was compared.", "r²SCAN+U+rVV10 can choose the wrong magnetic order, or give one to a crystal that really has none."], "caution": "Some of these results are doubtful; see the notes after them.", "structure": {"cell": {"a": 7.092, "c": 9.76}, "sites": [["Rb", "1a", 0, 0, 0], ["Rb", "2d", "1/3", "2/3", 0.2845], ["K", "1b", 0, 0, 0.5], ["Mn", "2d", "1/3", "2/3", 0.8453], ["Cl", "3e", 0.5, 0, 0], ["Cl", "6i", 0.1707, 0.8293, 0.7129]], "relaxed_in": "r²SCAN+U+rVV10 (U = 1.7 eV on Mn)", "before_relaxation": {"source": "a calculated one from the Alexandria database", "space_group": "P-3m1", "cell": {"a": 7.209, "c": 9.971}, "sites": [["Rb", "1a", 0, 0, 0], ["Rb", "2d", "1/3", "2/3", 0.2741], ["K", "1b", 0, 0, 0.5], ["Mn", "2d", "1/3", "2/3", 0.8448], ["Cl", "3e", 0.5, 0, 0], ["Cl", "6i", 0.1734, 0.8266, 0.7166]]}}, "values": {"formation_energy_eV_per_atom": -1.881, "energy_above_hull_meV_per_atom": 38, "band_gap_eV": 0.0, "states_at_fermi_level_per_eV_per_atom": 0.17, "unenhanced_sommerfeld_coefficient_mJ_per_K2_per_mol_of_atoms": 0.39, "density_g_per_cm3": 2.83, "volume_Å3_per_atom": 28.34, "magnetic_order": "ferromagnetic", "kind_of_order_is_decided_in_this_method": false, "net_moment_μB_per_formula_unit": 9.0, "dimensions_of_bonding": 3, "is_polar": false, "nearest_neighbours_Å": {"Mn–Cl": 2.38, "K–Cl": 2.95, "Rb–Cl": 3.45}, "neighbours": {"Rb1": "12 Cl (6 at 3.50 and 6 at 3.55 Å) [RbCl₁₂ cuboctahedron]", "Rb2": "9 Cl (3 at 3.45 and 6 at 3.55 Å)", "K": "6 Cl at 2.95 Å [KCl₆ octahedron, angles 76 to 104°]", "Mn": "6 Cl (3 at 2.38 and 3 at 2.54 Å) [MnCl₆ octahedron]", "Cl1": "2 Mn at 2.54 Å (180° apart) and 4 Rb (2 at 3.45 and 2 at 3.55 Å)", "Cl2": "1 Mn at 2.38 Å, 1 K at 2.95 Å and 3 Rb (1 at 3.50 and 2 at 3.55 Å)"}, "lowest_mixture_of_other_formulas": [{"formula": "Rb3Mn2Cl7", "space_group": "I4/mmm", "share_of_atoms": 0.533, "formation_energy_eV_per_atom": -1.992, "structure_is_from": "the Materials Project"}, {"formula": "Rb2MnCl6", "space_group": "Fm-3m", "share_of_atoms": 0.3, "formation_energy_eV_per_atom": -1.671, "structure_is_from": "the Materials Project"}, {"formula": "K4MnCl6", "space_group": "R-3c", "share_of_atoms": 0.122, "formation_energy_eV_per_atom": -2.097, "structure_is_by_analogy": true}, {"formula": "KCl", "space_group": "Fm-3m", "share_of_atoms": 0.044, "formation_energy_eV_per_atom": -2.232, "structure_is_from": "the Materials Project"}], "energy_above_that_mixture_meV_per_atom": 38}, "notes_on_the_results": {"notes": ["Through its 6 Cl, Mn shares corners with 3 Mn (Mn–Cl–Mn 180°). That count leaves out Rb and K.", "The magnetic order is undecided, since the lowest states are too close to rank with confidence.", "Occupations of the d shells' natural orbitals, out of 1 for each spin, with U = 1.7 eV on Mn: Mn, majority 1.00 × 3, 0.91 × 2 and minority 0.13 × 2, 0.04 × 3.", "The electrons with a U may settle in several states, and this is the lowest that a search found in this cell.", "Its Fermi level lies about 0.2 eV below a gap of about 3.2 eV, with 1 hole between them for every 15 atoms.", "The crystal comes out as a metal with its U, which suits insulators: a U favours moments, and an order of charges or orbitals that would open a gap can be missed."]}, "run_times": {"relaxation_and_ground_state": ["The learned potential PET-OMat, first guess at the structure, which DFT may not use (15 atoms): 7 s on 4 vCPUs (Intel Xeon).", "r²SCAN+U+rVV10 single point, 4 runs (15 atoms, spin-polarised): from 8 s to 12 s (both of those: 18 k-points, light settings) on 4 vCPUs, summing to 40 s.", "r²SCAN+U+rVV10 single point, 14 runs (spin-polarised): from 6 s (15 atoms, 192 k-points, light settings) to 39 s (30 atoms, 72 k-points, light settings) on 16 vCPUs, summing to 4.9 min.", "r²SCAN+U+rVV10 search for the lowest filling of the orbitals, 2 runs (15 atoms, 9 k-points, spin-polarised, light settings): 19 to 21 s each on 4 vCPUs (Intel Xeon).", "r²SCAN+U+rVV10 relaxation (15 atoms, 108 k-points, spin-polarised, 6 steps): 22 s on 16 vCPUs (Intel Xeon).", "r²SCAN+U+rVV10 single point with band energies, 2 runs (15 atoms, 288 k-points, spin-polarised): 10 s (bands at 18 k-points) and 88 s (bands at 103 k-points) on 16 vCPUs (AMD EPYC).", "Together these used 1.9 vCPU-hours."]}}